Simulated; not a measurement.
{"formula": "SrMg4Ni", "space_group": "Pmma", "property": "optical response and colour of a metal", "method": {"name": "r²SCAN", "program": "dft", "known_error": "In our tests on 21 metals, its reflectance near 633 nm missed the measured one by 4 percentage points in the median, but by 19 to 28 in copper, TiN and AuAl₂, and in an earlier test by 38 in VN."}, "notes": ["The spectrum is that of independent particles, without local fields or spin–orbit coupling. The free electrons' damping isn't calculated, but taken as 0.1 eV. The transitions between bands are smeared by 0.1 eV, and their lifetimes, which would smooth peaks and dips, are left out.", "A reflectance is a flat surface's at normal incidence, and the colour is that of its mirror reflection in daylight. They and ε are means over polarisations. The film is free-standing and has that mean ε, and the sunlight is AM1.5G. The sphere is far smaller than the wavelength, and a value for a range is a mean over photon energy. The dip is the lowest clear local minimum from 390 to 750 nm, and its place is only rough.", "The lowest plasmon is taken as the first energy at which ε₁ rises through zero with an ε₂ under 2, or under 5 if that zero is sharp. The strongest peak of energy loss can lie far higher. Over 8 eV ε₁ often grazes zero, so the plasmon can be many eV wide, and another zero could have counted. Its energy hasn't been tested against measurement."], "structure": {"cell": {"a": 8.763, "b": 4.217, "c": 7.802}, "sites": [["Sr", "2e", 0.25, 0, 0.4121], ["Mg", "2a", 0, 0, 0], ["Mg", "2f", 0.25, 0.5, 0.0394], ["Mg", "4j", 0.0713, 0.5, 0.7161], ["Ni", "2e", 0.25, 0, 0.816]], "relaxed_in": "r²SCAN", "starting_structure": "a calculated one from the Alexandria database"}, "values": {"unscreened_plasma_energy_of_free_electrons_eV": 4.34, "least_unscreened_plasma_energy_over_polarisations_eV": 3.51, "polarisation_of_plasmon_and_onset": "along a", "lowest_plasmon_eV": 10.02, "interband_onset_eV": null, "reflectance_percent": {"450 nm": 71, "550 nm": 70, "633 nm": 65, "650 nm": 64}, "permittivity_at_633_nm": {"ε1": -10, "ε2": 19}, "dip_in_reflectance": {"wavelength_nm": 740, "reflectance_percent": 61}, "interband_ε2": {"0.5 eV": 92, "0.75 eV": 52, "1 eV": 29, "1.25 eV": 17, "1.5 eV": 16, "2 eV": 18, "3 eV": 5.9, "5 eV": 2.0}, "plasmonic_quality_−ε1/ε2_at_633_nm": 0.54, "colour_CIELAB": {"L*": 87, "a*": -4, "b*": -1, "C*": 4}, "sunlight_absorbed_by_an_opaque_piece_percent": 29, "daylight_through_a_10_nm_film_percent": 26, "width_of_hyperbolic_range_eV": 0.0, "absorption_of_a_small_sphere_in_water_um2_per_um3": {"400 to 700 nm": 20, "700 to 1350 nm": 5.6}, "mean_interband_ε2_from_800_to_2500_nm": 36}, "ground_state": {"method": "r²SCAN", "program": "dft", "energy_above_hull_meV_per_atom": 44, "magnetic_order": "none"}, "notes_on_the_results": {"notes": ["The free electrons' plasma energy is 4.34 eV (4.8 along a, 4.6 along b and 3.5 along c). The plasmon is given for light polarised along a, where the crystal conducts best. With the transitions between bands, the lowest plasmon lies at 10.02 eV, where that polarisation's ε₁ rises through zero and ε₂, with the free electrons' part, is 0.37.", "Up to 8 eV, the mean ε₂ of the transitions between bands has a local peak of 19 at 1.8 eV. For light polarised along a, the ε₂ of the transitions between bands is already over 1 at 0.3 eV, the lowest energy that is looked at, so no onset is given. A clear window, in which it stays under 1 just above the plasmon, is looked for only where the plasmon lies under 5 eV.", "At 633 nm, depending on the polarisation, it reflects 65% along a, 68% along b and 62% along c, a contrast of 7 points by the unrounded values.", "The absorption of a small sphere of it in water has no strong, clear peak between 0.5 and 5 eV, but rises to 224 μm² per μm³ by 5 eV. The sphere's plasmon needs ε₁ near −3.5 and a small ε₂."]}, "run_times": {"this_property": ["r²SCAN single point with independent-particle optics (12 atoms, 216 k-points, 108-point k-mesh for the optics, 172 bands, k·p interpolation between the k-points): 2.4 min on 4 vCPUs (AMD EPYC)."]}}